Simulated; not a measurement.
{"formula": "HfZrNiCu", "space_group": "Amm2", "property": "magnetic ground state among collinear orders", "method": {"name": "r²SCAN", "program": "dft", "known_error": "On metals with no moment on V to Ni or in an f shell in our tests, it told rightly whether a magnet has a net moment or is an antiferromagnet in 4 of 7, gave moments to 7 of 18 that have no magnetic order, and made weak magnets' moments several times too large. Its competing phases and elements may have used any of our builds. Put on one zero, their energies agreed within 0.13 meV per atom in nine of ten, but about one magnetic run in fifty ended in another state."}, "notes": ["The moments are spins alone, and a site's is that within a sphere whose radius is about 0.4 of its atom's shortest bond.", "The values with spin–orbit coupling rest on a further run, with no atom moved and the spins started along c. All the others leave it out.", "The polarisation is averaged over about 0.1 eV."], "caution": "Some of these results are doubtful; see the notes after them.", "structure": {"cell": {"a": 4.091, "b": 3.259, "c": 10.044}, "sites": [["Hf", "2a", 0, 0, 0], ["Zr", "2b", 0.5, 0, 0.2854], ["Ni", "2b", 0.5, 0, 0.5608], ["Cu", "2a", 0, 0, 0.7176]], "relaxed_in": "r²SCAN", "starting_structure": "a calculated one from the Alexandria database"}, "values": {"magnetic_order": "ferromagnetic", "kind_of_order_is_decided_in_this_method": false, "net_moment_μB_per_formula_unit": 0.45, "magnetisation_T": 0.079, "site_moments_μB": {"Zr": 0.13, "Ni": 0.08, "Cu": 0.03}, "spin_polarisation_at_fermi_level_percent": 26, "with_spin_orbit": {"net_spin_moment_μB_per_formula_unit": 0.46}, "without_it_on_the_same_k_points": {"net_spin_moment_μB_per_formula_unit": 0.46}, "list_of_orders": [{"order": "parallel spins", "energy_meV_per_magnetic_atom": 0}, {"order": "no moments", "energy_meV_per_magnetic_atom": 5.2}]}, "ground_state": {"method": "r²SCAN", "program": "dft", "energy_above_hull_meV_per_atom": 45}, "notes_on_the_results": {"notes": ["By their coarse meshes of k-points, the list's energies can be several meV off.", "The magnetic order is undecided, since a rougher run with opposed spins, which are slight within the atomic spheres, ended near or below parallel spins and wasn't followed up. The values are for the lowest of the other states. DFT often gives a metal weak moments that the real one lacks, so this one's may not be real.", "No state is clearly lower than this one, of those found from six collinear starts. The list's distances and energies, per Zr or Ni atom, are from rougher runs with fewer k-points, on the structure relaxed from parallel spins. With the two compared states relaxed and with the full k-points, the best other state lies 4.8 meV per Zr or Ni atom higher. One rougher run, whose opposed spins are slight within the atomic spheres, ended 0.7 meV per Zr or Ni atom above parallel spins, and isn't counted among the other states. So parallel spins may lead by less or not at all."]}}